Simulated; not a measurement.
{"formula": "MgHgZn2S4", "space_group": "I-42m", "property": "doping limits", "method": {"name": "r²SCAN supercells of the charged native defects, at one k-point, corrected for their size, and set against HSE06's band edges", "program": "VASP 6.6.1, with our DFT code for the band edges and the permittivity, and pydefect 0.10.1 for the correction", "known_error": "Where two crystals' limits differed by 0.75 eV or more, the one with the lower value had reached the higher measured carrier density in 26 of 26 p-type pairs, mostly against three oxides, and 36 of 47 n-type ones, and in wide gaps the limits can be too hopeful by 0.7 eV or more."}, "notes": ["A limit is the Fermi level at which the first of these native defects costs nothing, and says nothing of whether a dopant dissolves or is shallow.", "The remaining notes are on the crystal's structure and ground state.", "The gap in r²SCAN is typically 20 to 30% too narrow, by our tests."], "structure": {"cell": {"a": 5.544, "c": 11.337}, "sites": [["Mg", "2a", 0, 0, 0], ["Hg", "2b", 0, 0, 0.5], ["Zn", "4d", 0, 0.5, 0.25], ["S", "8i", 0.2406, 0.2406, 0.1358]], "relaxed_in": "r²SCAN", "starting_structure": "a calculated one from the Alexandria database"}, "values": {"host_band_gap_eV": 2.68, "p_type_limit_above_valence_band_eV": 0.15, "n_type_limit_below_conduction_band_eV": 0.29, "growth_for_these_limits": "the best for each doping"}, "ground_state": {"method": "r²SCAN", "program": "our DFT code", "energy_above_hull_meV_per_atom": 31, "magnetic_order": "none"}, "notes_on_the_results": {"notes": ["The limits are from vacancies of Mg, Hg, Zn and S; interstitial Mg, Hg, Zn and S; the antisites S on Mg, S on Hg, S on Zn, Mg on S, Hg on S and Zn on S. Net charges are in brackets, with any spin. With its electrons paired, each is taken at its usual charges, or, if it has none, at growing charges of both signs, up to one that is too great for it, and beyond 4 only as far as its ions' full charges lead. Unpaired electrons are tried where one of those states has a level for them. A listed state needn't be the defect's stable one anywhere in the gap, and at a high charge may include carriers that the host traps beside it. The supercell has 48 atoms, and its images lie 10.4 Å apart. There, at one mean-value k-point, away from Γ, VASP relaxed 75 defect structures with PBEsol, and then, with r²SCAN, each defect's best at each charge that it held. A relaxation stops, often at its first step in the second functional, once it is predicted to gain under 4 meV more in the first or 8 meV in the second, and that gain is counted. One that runs out of steps may have up to 50 meV left. The size correction (after Kumagai and Oba) uses a static permittivity of 9.9.", "Aligned by the mean electrostatic potential, HSE06's valence-band top lies 0.42 eV below r²SCAN's, and its conduction-band bottom 0.19 eV above r²SCAN's, whose gap is 2.07 eV with the supercell's settings. These values leave out spin–orbit coupling, which hardly changes the ground state's gap. The chemical potentials are bounded by the crystal's competing phases, calculated in our DFT code with r²SCAN at 0 K. Any lower form of its own formula is ignored. These energies put the crystal 31 meV per atom above its competing phases of other formulas, so it is taken as level with them, which narrows the chemical potentials' range or fixes them.", "p-type limit: 0.15 eV, counted from the valence-band top into the gap. With the Fermi level there, interstitial Zn (2+) costs nothing. This is with chemical potentials, counted from the elements at 0 K, of −3.35 eV for Mg, −0.48 eV for Hg, −1.96 eV for Zn and 0.00 eV for S, in equilibrium with elemental S, solid HgS from the Materials Project, solid MgS from the Materials Project and solid ZnS from the Materials Project.", "In that growth, with the Fermi level at the valence-band top, the formation energies, in the order in which the donors would pin it, are −0.29 eV for interstitial Zn (2+), −0.27 eV for interstitial Mg (2+), −0.20 eV for interstitial Hg (2+), 0.26 eV for the S vacancy (2+), 0.44 eV for Hg on S (2+), 0.69 eV for S on Mg (3+, spin 1/2), 0.57 eV for S on Mg (2+), 1.28 eV for S on Mg (4+), 1.33 eV for Mg on S (4+), 1.33 eV for Zn on S (4+), 1.14 eV for S on Zn (3+, spin 1/2), 1.32 eV for Hg on S (3+, spin 1/2), 1.32 eV for S on Hg (3+, spin 1/2), 0.89 eV for S on Zn (2+), 1.90 eV for S on Zn (4+), 0.97 eV for S on Hg (2+), 1.99 eV for Hg on S (4+), 2.05 eV for S on Hg (4+), 2.29 eV for Mg on S (3+, spin 1/2), 0.82 eV for S on Mg (+, spin 1/2), 2.17 eV for Mg on S (2+), 1.17 eV for S on Hg (+, spin 1/2), 1.20 eV for S on Zn (+, spin 1/2), 2.83 eV for Zn on S (2+), 1.78 eV for interstitial Hg (+, spin 1/2), 1.93 eV for interstitial Mg (+, spin 1/2), 2.26 eV for Hg on S (+, spin 1/2), 3.83 eV for Zn on S (+, spin 1/2) and 4.35 eV for Mg on S (+, spin 1/2). Where a defect costs more at a greater charge, by these energies it never takes that charge with the Fermi level in the gap. Interstitial Zn (2+) has 4 S at 2.33 Å.", "n-type limit: 0.29 eV, counted from the conduction-band bottom into the gap. With the Fermi level there, the Mg vacancy (2−) costs nothing. This is with chemical potentials, counted from the elements at 0 K, of −2.87 eV for Mg, 0.00 eV for Hg, −1.48 eV for Zn and −0.48 eV for S, in equilibrium with elemental Hg, solid HgS from the Materials Project, solid MgS from the Materials Project and solid ZnS from the Materials Project.", "In that growth, with the Fermi level at the conduction-band bottom, the formation energies, in the order in which the acceptors would pin it, are −0.58 eV for the Mg vacancy (2−), −0.42 eV for the Zn vacancy (2−), −0.31 eV for the Hg vacancy (2−), 1.45 eV for S on Mg (2−), 2.47 eV for the S vacancy (2−), 2.50 eV for interstitial S (2−), 1.37 eV for the Mg vacancy (−, spin 1/2), 3.26 eV for Hg on S (2−), 1.67 eV for the Zn vacancy (−, spin 1/2), 1.70 eV for the Hg vacancy (−, spin 1/2), 7.19 eV for Zn on S (4−), 6.05 eV for Zn on S (3−, spin 1/2), 2.17 eV for S on Mg (−, spin 1/2), 2.59 eV for the S vacancy (−, spin 1/2), 5.28 eV for Zn on S (2−), 2.87 eV for interstitial S (−, spin 1/2), 3.15 eV for Hg on S (−, spin 1/2), 6.41 eV for Mg on S (2−), 4.73 eV for Zn on S (−, spin 1/2) and 5.95 eV for Mg on S (−, spin 1/2). Where a defect costs more at a greater charge, by these energies it never takes that charge with the Fermi level in the gap. For S on Mg (4−), Mg on S (4−) and a lower form of Zn on S (4−) there is only a rough estimate from PBEsol, by which each would pin the Fermi level later. Around the Mg vacancy (2−), its 4 nearest S (at first 2.44 Å away) move about 0.15 Å inwards.", "HSE06 often falls short in a gap this wide. DD-RSH-CAM, a hybrid whose exact exchange follows the crystal's screening in r²SCAN, puts the band edges 3.3 eV apart, by our DFT code and without spin–orbit coupling. With its edges in place of HSE06's, the same defects would give a p-type limit of 0.53 eV and an n-type limit of 0.53 eV. In our tests on four oxides and nitrides, published n-type limits lay within about 0.2 eV of DD-RSH-CAM's, and three p-type ones between the two hybrids'.", "Hg on S (4−) is left out, since it doesn't hold that charge here, and gives electrons to the conduction band or to distant atoms. Whether a defect holds a charge was tested only in PBEsol or r²SCAN, so a state that is left out might be held with the Fermi level between r²SCAN's band edge and HSE06's. A hole or an electron in a wide orbital that is made of a band's own states is taken to move with that band's edge from r²SCAN to HSE06. The formation energies above include that change, which is 0.19 eV for the S vacancy (−, spin 1/2), 0.42 eV for the Mg vacancy (−, spin 1/2), 0.42 eV for the Hg vacancy (−, spin 1/2) and 0.42 eV for the Zn vacancy (−, spin 1/2)."]}, "run_times": {"this_property": ["Our DFT code, r²SCAN single point (8 atoms, 75 k-points): 6 s on 4 vCPUs (AMD EPYC).", "Our DFT code, HSE06 single point (8 atoms, 75 k-points): 24 s on 16 vCPUs (AMD EPYC).", "Our DFT code, r²SCAN single point with band energies (8 atoms, 147 k-points, bands at 4 k-points): 8 s on 4 vCPUs (AMD EPYC).", "Our DFT code, r²SCAN DFPT Γ-point phonons, permittivity and Born charges with their ground state (8 atoms, 5×5×5 k-mesh, further k-points of its own for the field's response): 35 s on 16 vCPUs (AMD EPYC).", "pydefect, finite-size charge corrections, 125 runs: 2 to 3 s each on 4 vCPUs (AMD EPYC), summing to 4.9 min.", "Our DFT code, r²SCAN DFPT permittivity and Born charges with their ground state (8 atoms, 5×5×5 k-mesh, further k-points of its own for the field's response): 11 s on 16 vCPUs (AMD EPYC).", "Our DFT code, RPA@r²SCAN dielectric matrix at one q-point with its ground state (8 atoms, 4 k-points, 727 empty bands, 150 eV screening cutoff): 13 s on 16 vCPUs (AMD EPYC).", "Our DFT code, DD-RSH-CAM single point (8 atoms, 75 k-points): 35 s on 16 vCPUs (AMD EPYC).", "Its runs, timed or not, include those on the perfect crystal, and any on an element, but not those behind its hull of competing phases."]}}